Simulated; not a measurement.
{"formula": "Ag2HgSnS4", "space_group": "I-42m", "property": "Bader charges", "method": {"name": "r²SCAN+rVV10, with Bader's analysis of the density", "program": "our DFT code", "known_error": "In our tests on over 100 crystals, our DFT code's and VASP's mean charges of an element differed by 0.01 e in the median, and by about 0.3 e at most, in perchlorates, where our DFT code's match a calculation with all the electrons."}, "notes": ["A Bader charge is not an oxidation state: in a salt it's usually smaller, and in an alloy it also counts how the atoms share the space.", "Our own script averages the atoms' charges, and gives any maximum of the density on a bond between two like atoms of a non-metal or metalloid to those atoms.", "The values leave out spin–orbit coupling.", "The remaining notes are on the crystal's structure and ground state.", "The ground state's two gaps alone don't show whether spin–orbit coupling has inverted the bands.", "r²SCAN+rVV10 puts Cu's and Ag's filled d levels too high, so such a compound's gap is typically 0.6 to 1.1 eV too narrow, and can close."], "structure": {"cell": {"a": 5.719, "c": 11.889}, "sites": [["Ag", "4d", 0, 0.5, 0.25], ["Hg", "2a", 0, 0, 0], ["Sn", "2b", 0, 0, 0.5], ["S", "8i", 0.2385, 0.2385, 0.3772]], "relaxed_in": "r²SCAN+rVV10", "starting_structure": "a calculated one from the Alexandria database"}, "values": {"mean_charges_e": {"Ag": 0.43, "Hg": 0.6, "Sn": 1.58, "S": -0.76}, "mean_basin_volumes_Å3": {"Ag": 22.2, "Hg": 24.9, "Sn": 18.8, "S": 26.6}}, "ground_state": {"method": "r²SCAN+rVV10", "program": "our DFT code", "energy_above_hull_meV_per_atom": 21, "magnetic_order": "none"}, "run_times": {"this_property": ["Our DFT code, r²SCAN+rVV10 single point with Bader charges (8 atoms, 200 k-points): 15 s on 4 vCPUs (AMD EPYC)."]}}